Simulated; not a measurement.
{"material": "amorphous C₆₀H₄₀ at 2.618 g/cm³", "family": "covalent amorphous films", "design": {"base": "C", "second": "H", "second_percent": 40, "third": null, "third_percent": 0, "fourth": null, "fourth_percent": 0, "packing": 104}, "nominal_atomic_percent": {"C": 60.0, "H": 40.0}, "method": "One cell of this glass, which learned potentials quenched from the melt and DFT then relaxed. One cell's values scatter about the glass's. Springs hindered gas molecules from forming while it was hot, and where there is Si they also hinder any O from bonding to C or H. The density is an input. So fast a quench leaves far more dangling bonds than a real film has, and the composition may really crystallise or unmix. VASP then calculated the cells in r²SCAN+rVV10 at one k-point, without spin. A cell counts as relaxed if no force is over 0.15 eV/Å. A learned potential proposes how the ions follow a strain or a field, and directions in which it slides are pinned. That can leave one cell's modulus a fifth too high. The moduli are Voigt's averages, an upper bound. Neighbours are counted within 0.4 Å of the sum of their covalent radii but not across four-membered rings, and their means are over the atoms other than hydrogen. The mean bond length averages each kind of bond's median, and leaves out bonds to hydrogen. The formation energy is from the elements' crystals and molecules, whose runs had their own cutoff and k-meshes, with no correction. The electrons' responses are plain r²SCAN's. The spectrum is of independent electrons on a finer mesh, with the empty bands raised by HSE06's shift. The index is at 633 nm, from ε∞ in a finite field, with that spectrum's dispersion. A defect's absorption can pull a cell's index below √ε∞.", "check_against_measurements": {"summary": "Against measurements on deposited films, at their measured densities, this method's mean error, and its root-mean-square error in a change, were: Young's modulus 15% high and 31% (9 cases, and 4 with no value); index 31% high and 76% (10 cases, and 7 with no value); dielectric constant κ 4% low and 23% (13 cases, and 1 with no value). Over amorphous materials of all sorts, they were 1% high and 2% for 50 bond lengths, and 1% high and 13% for 53 coordination numbers. The index did no better than predicting no change. No formation energy or thermal conductivity was compared.", "properties": {"Young's modulus": {"bar": "missed, with an error in a change of 31%, against a bar of 22% and 143% for predicting no change", "least_change_taken_as_resolved": "37%"}, "dielectric constant κ": {"bar": "missed, with an error in a change of 23%, against a bar of 15% and 40% for predicting no change", "least_change_taken_as_resolved": "27%"}, "mean bond length": {"bar": "missed, with an error in a change of 2.7% among films, against a bar of 2% and 22% for predicting no change", "least_change_taken_as_resolved": "4%"}, "mean coordination number": {"bar": "missed, with an error in a change of 13% (15% among films), against a bar of 10% and 69% for predicting no change", "least_change_taken_as_resolved": "17%"}}, "failed": {"refractive index": "an error in a change of 76%, against a bar of 3.5% and 18% for predicting no change"}}, "atoms_in_the_cell": {"C": 84, "H": 56}, "density_g_per_cm3": 2.618, "youngs_modulus_gpa": 518.751, "mean_coordination": 3.881, "mean_bond_length_angstrom": 1.511, "formation_energy_ev_per_atom": 0.273, "pressure_gpa": 30.719, "bulk_modulus_gpa": 310.741, "shear_modulus_gpa": 212.296, "hse06_gap_between_levels_at_gamma_ev": 0.496, "failures": ["It gave no response to a field. Its gap in r²SCAN is under 0.25 eV, which is too narrow for a finite field."], "structure_from_the_learned_potential": {"cubic_cell_side_angstrom": 8.775, "positions_angstrom": {"C": [[6.619, 5.578, 0.013], [7.066, 6.903, 6.39], [8.224, 8.736, 7.671], [8.211, 2.179, 6.453], [8.019, 4.029, 4.709], [4.031, 8.129, 1.367], [3.77, 4.328, 2.249], [3.582, 6.474, 8.493], [5.43, 8.299, 1.785], [6.073, 0.909, 2.019], [1.645, 5.861, 3.959], [7.97, 2.22, 0.736], [0.606, 5.984, 5.058], [0.827, 8.486, 5.386], [4.147, 7.679, 7.786], [0.603, 0.486, 2.067], [4.372, 7.633, 5.267], [5.124, 2.047, 2.612], [4.483, 3.044, 1.606], [3.063, 5.552, 4.39], [7.843, 6.597, 0.106], [1.462, 0.675, 3.222], [2.166, 6.588, 7.975], [0.289, 5.819, 0.542], [5.167, 8.774, 4.687], [8.009, 7.265, 7.477], [1.089, 7.085, 5.91], [7.766, 7.864, 0.95], [6.334, 8.141, 3.98], [3.797, 3.024, 6.593], [3.699, 4.239, 3.735], [6.819, 1.312, 0.598], [7.134, 0.345, 3.08], [3.854, 8.737, 8.764], [4.702, 3.808, 7.486], [4.62, 5.626, 1.921], [0.206, 1.87, 1.699], [5.882, 5.067, 1.23], [1.454, 3.468, 5.536], [5.572, 1.258, 5.516], [5.655, 3.614, 0.933], [2.259, 2.348, 0.31], [6.241, 0.917, 6.839], [4.293, 1.948, 5.744], [8.116, 0.077, 5.257], [3.062, 5.424, 5.882], [8.692, 7.045, 3.029], [2.65, 3.991, 6.275], [2.387, 6.755, 6.493], [7.703, 1.12, 4.182], [0.356, 4.544, 5.547], [5.853, 3.281, 8.258], [5.907, 2.842, 3.59], [8.228, 3.562, 0.146], [1.258, 3.962, 1.852], [1.176, 5.54, 8.197], [8.127, 6.49, 4.315], [7.551, 0.14, 0.16], [1.39, 7.129, 3.25], [3.663, 2.102, 0.736], [7.086, 4.225, 8.16], [5.875, 1.722, 8.187], [7.707, 0.77, 6.554], [2.736, 0.53, 6.574], [3.93, 6.67, 1.117], [7.351, 7.565, 5.018], [1.539, 0.821, 6.073], [3.633, 1.581, 7.058], [3.913, 6.76, 4.046], [3.409, 7.913, 6.45], [1.489, 2.578, 1.525], [7.303, 5.219, 4.07], [8.184, 8.278, 2.326], [0.015, 4.504, 1.195], [1.662, 8.349, 4.051], [0.935, 2.199, 6.271], [5.911, 7.318, 2.857], [5.823, 5.31, 4.203], [5.063, 6.232, 3.254], [2.499, 4.692, 1.594], [5.115, 3.993, 4.232], [4.371, 1.339, 8.39], [7.299, 2.995, 5.533], [6.582, 2.031, 4.673]], "H": [[8.47, 3.495, 3.872], [1.742, 7.524, 8.35], [8.53, 6.245, 2.346], [2.27, 4.107, 7.263], [0.862, 6.468, 1.177], [5.056, 6.976, 5.756], [1.927, 7.246, 2.314], [3.408, 7.393, 3.357], [1.041, 3.87, 2.906], [2.184, 3.139, 8.369], [1.878, 1.461, 8.593], [0.602, 5.415, 7.321], [2.144, 2.214, 2.301], [5.071, 4.67, 6.946], [3.103, 3.374, 3.97], [8.614, 2.32, 2.633], [6.535, 3.167, 1.401], [4.272, 1.58, 3.089], [6.558, 3.492, 6.134], [1.639, 3.224, 4.5], [3.596, 1.775, 4.935], [0.27, 6.999, 6.941], [6.728, 3.27, 3.02], [2.646, 8.37, 4.48], [5.64, 5.717, 5.182], [5.061, 3.754, 5.265], [7.095, 5.83, 6.263], [3.291, 8.555, 2.068], [8.729, 4.53, 6.538], [3.449, 1.347, 1.478], [7.384, 4.437, 7.16], [8.036, 4.546, 1.948], [5.209, 7.561, 7.722], [1.607, 1.633, 3.685], [5.9, 6.001, 8.106], [4.085, 5.553, 6.187], [8.039, 2.515, 7.441], [1.615, 4.589, 8.368], [3.986, 5.569, 8.116], [0.512, 0.154, 7.848], [6.572, 5.089, 2.04], [7.496, 5.048, 3.037], [1.261, 5.092, 3.35], [4.507, 0.378, 3.923], [5.908, 7.93, 0.889], [6.081, 7.095, 6.743], [2.754, 4.6, 0.558], [8.569, 1.73, 4.002], [2.37, 5.757, 1.74], [5.887, 8.726, 7.115], [0.292, 3.446, 8.242], [2.776, 0.109, 8.694], [1.138, 0.054, 1.198], [1.267, 2.406, 7.273], [6.763, 6.831, 2.422], [4.01, 4.171, 8.229]]}}, "structure_relaxed_by_dft": {"cubic_cell_side_angstrom": 8.775, "positions_angstrom": {"C": [[6.599, 5.581, 0.039], [7.031, 6.887, 6.391], [8.177, 8.713, 7.695], [8.201, 2.172, 6.467], [8.035, 4.033, 4.704], [4.015, 8.133, 1.371], [3.766, 4.32, 2.259], [3.549, 6.492, 8.491], [5.413, 8.303, 1.798], [6.07, 0.908, 2.031], [1.672, 5.87, 3.943], [7.946, 2.235, 0.748], [0.62, 6.011, 5.045], [0.748, 8.468, 5.603], [4.163, 7.671, 7.791], [0.582, 0.478, 2.051], [4.386, 7.644, 5.252], [5.123, 2.048, 2.616], [4.48, 3.041, 1.613], [3.083, 5.553, 4.386], [7.802, 6.586, 0.139], [1.476, 0.671, 3.202], [2.136, 6.619, 7.95], [0.27, 5.813, 0.544], [5.184, 0.009, 4.673], [7.984, 7.222, 7.505], [1.159, 7.167, 5.791], [7.745, 7.853, 0.967], [6.349, 8.134, 3.977], [3.79, 3.033, 6.591], [3.703, 4.241, 3.746], [6.806, 1.312, 0.611], [7.144, 0.345, 3.093], [3.869, 8.739, 8.757], [4.701, 3.81, 7.482], [4.599, 5.62, 1.923], [0.194, 1.865, 1.702], [5.851, 5.06, 1.236], [1.445, 3.478, 5.558], [5.585, 1.268, 5.506], [5.65, 3.615, 0.935], [2.256, 2.342, 0.294], [6.22, 0.924, 6.844], [4.298, 1.949, 5.734], [8.102, 0.064, 5.292], [3.075, 5.446, 5.877], [8.734, 7.069, 3.033], [2.653, 4.013, 6.279], [2.412, 6.78, 6.468], [7.72, 1.118, 4.204], [0.36, 4.563, 5.551], [5.854, 3.286, 8.26], [5.912, 2.841, 3.59], [8.226, 3.571, 0.146], [1.255, 3.941, 1.844], [1.173, 5.544, 8.204], [8.152, 6.503, 4.316], [7.501, 0.12, 0.172], [1.459, 7.114, 3.171], [3.659, 2.095, 0.73], [7.075, 4.234, 8.174], [5.873, 1.726, 8.19], [7.678, 0.764, 6.578], [2.744, 0.534, 6.571], [3.876, 6.67, 1.133], [7.346, 7.558, 5.028], [1.522, 0.81, 6.113], [3.638, 1.592, 7.041], [3.938, 6.758, 4.045], [3.438, 7.918, 6.446], [1.482, 2.56, 1.512], [7.32, 5.228, 4.065], [8.193, 8.285, 2.329], [0.012, 4.493, 1.199], [1.93, 8.361, 3.778], [0.926, 2.204, 6.304], [5.909, 7.319, 2.847], [5.833, 5.31, 4.198], [5.072, 6.228, 3.247], [2.497, 4.658, 1.589], [5.124, 3.994, 4.232], [4.38, 1.343, 8.385], [7.305, 3.002, 5.535], [6.593, 2.037, 4.675]], "H": [[8.493, 3.491, 3.875], [1.703, 7.555, 8.317], [8.562, 6.259, 2.367], [2.281, 4.135, 7.269], [0.847, 6.454, 1.178], [5.083, 6.996, 5.724], [1.922, 7.1, 2.177], [3.454, 7.385, 3.333], [1.053, 3.85, 2.901], [2.185, 3.149, 8.375], [1.886, 1.453, 8.565], [0.618, 5.373, 7.324], [2.149, 2.23, 2.288], [5.072, 4.667, 6.929], [3.11, 3.376, 4.004], [8.618, 2.309, 2.638], [6.536, 3.176, 1.391], [4.262, 1.59, 3.094], [6.567, 3.511, 6.131], [1.631, 3.235, 4.516], [3.6, 1.783, 4.921], [0.141, 6.86, 7.16], [6.731, 3.266, 3.011], [2.668, 8.456, 4.527], [5.652, 5.719, 5.177], [5.06, 3.751, 5.263], [7.074, 5.817, 6.243], [3.278, 8.559, 2.063], [8.701, 4.555, 6.531], [3.454, 1.33, 1.46], [7.37, 4.46, 7.173], [8.038, 4.534, 1.96], [5.225, 7.526, 7.772], [1.637, 1.617, 3.689], [5.874, 6.0, 8.133], [4.097, 5.551, 6.193], [8.003, 2.543, 7.434], [1.638, 4.618, 8.412], [3.948, 5.586, 8.109], [0.463, 0.133, 7.874], [6.535, 5.079, 2.052], [7.503, 5.057, 3.032], [1.28, 5.086, 3.354], [4.532, 0.386, 3.899], [5.873, 7.939, 0.894], [6.046, 7.071, 6.739], [2.781, 4.556, 0.562], [8.589, 1.723, 4.037], [2.365, 5.713, 1.702], [5.837, 8.737, 7.105], [0.28, 3.463, 8.229], [2.794, 0.108, 8.664], [1.167, 0.044, 1.221], [1.259, 2.418, 7.302], [6.769, 6.837, 2.415], [4.011, 4.174, 8.229]]}}, "run_times": ["melt and quenches on learned NEPs in LAMMPS, and an anneal on PET-MAD-S 1.6, 6 runs (140 atoms): 12,136 to 15,176 s each on 4 vCPUs (AMD EPYC).", "r²SCAN+rVV10 relaxation in VASP, 6 runs (140 atoms): 309 to 4,183 s each on 16 vCPUs (AMD EPYC, Intel Xeon).", "r²SCAN response to a field in VASP, with no result, 3 runs: 137 to 288 s each on 16 vCPUs (AMD EPYC, Intel Xeon).", "r²SCAN+rVV10 elastic constants in VASP, 6 runs (140 atoms): 730 to 2,597 s each on 16 vCPUs (AMD EPYC, Intel Xeon).", "HSE06 levels in VASP, 4 runs (140 atoms): 190 to 527 s each on 16 vCPUs (AMD EPYC, Intel Xeon).", "r²SCAN optical spectrum in VASP, 4 runs (140 atoms): 369 to 1,214 s each on 16 vCPUs (AMD EPYC).", "r²SCAN response to a field in VASP (140 atoms): 1,086 s on 16 vCPUs (AMD EPYC).", "r²SCAN+rVV10 force constants in VASP (140 atoms): 449 s on 16 vCPUs (Intel Xeon)."]}